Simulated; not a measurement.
{"formula": "C18H13N5", "space_group": "P-1", "property": "effective masses", "method": {"name": "r²SCAN+rVV10 without spin–orbit coupling or phonons, as the bare bands' conductivity masses, averaged over each edge's carriers at 300 K", "program": "The DFT code and BoltzTraP2 26.3.1"}, "notes": ["A carrier's mass is the harmonic mean over directions.", "The distance to the next band is the least at one k-point, among the states within 0.1 eV of the edge.", "A density-of-states mass gives the effective density of states at 300 K, and can lie under the conductivity mass where a band isn't parabolic.", "Values are capped at 50 mₑ. A heavier mass is only rough, and the interpolation's noise can make it far too light.", "Coordinates of k are in the reciprocal axes of the conventional cell."], "caution": "Some of these results are doubtful; see the notes after them.", "structure": {"cell": {"a": 7.183, "b": 7.982, "c": 13.147, "alpha": 74.28, "beta": 88.42, "gamma": 80.87}, "sites": [["C", "2i", -0.0046, 0.1262, 0.2487], ["C", "2i", 0.0004, 0.4369, 0.2324], ["C", "2i", 0.0389, 0.2921, 0.191], ["C", "2i", 0.0371, 0.9786, 0.2068], ["C", "2i", 0.0806, 0.5833, 0.6683], ["C", "2i", 0.0872, 0.8928, 0.6525], ["C", "2i", 0.121, 0.4366, 0.6254], ["C", "2i", 0.1248, 0.7484, 0.6109], ["C", "2i", 0.1226, 0.3112, 0.0901], ["C", "2i", 0.2096, 0.7679, 0.5103], ["C", "2i", 0.3211, 0.7873, 0.9619], ["C", "2i", 0.3913, 0.4007, 0.3573], ["C", "2i", 0.402, 0.059, 0.8417], ["C", "2i", 0.4011, 0.2188, 0.3809], ["C", "2i", 0.4581, 0.7848, 0.7891], ["C", "2i", 0.4525, 0.4898, 0.259], ["C", "2i", 0.474, 0.5998, 0.8136], ["C", "2i", 0.4737, 0.1266, 0.3094], ["H", "2i", 0.0333, 0.5641, 0.1884], ["H", "2i", 0.1222, 1.0196, 0.6093], ["H", "2i", 0.2241, 0.8788, 0.9938], ["H", "2i", 0.25, 0.677, 0.9605], ["H", "2i", 0.3171, 0.1143, 0.8982], ["H", "2i", 0.3358, 0.472, 0.4135], ["H", "2i", 0.3525, 0.147, 0.4566], ["H", "2i", 0.3578, 0.1399, 0.7626], ["H", "2i", 0.4276, 0.526, 0.889], ["H", "2i", 0.444, 0.7363, 1.0152], ["H", "2i", 0.4402, 0.6322, 0.2383], ["H", "2i", 0.4492, 0.9329, 0.1463], ["H", "2i", 0.477, 0.9855, 0.3306], ["N", "2i", 0.0735, 0.8584, 0.1726], ["N", "2i", 0.1547, 0.3173, 0.5903], ["N", "2i", 0.1881, 0.3257, 0.0074], ["N", "2i", 0.2756, 0.7842, 0.4277], ["N", "2i", 0.3724, 0.8784, 0.8563]], "relaxed_in": "r²SCAN+rVV10", "starting_structure": "a measured one from the Crystallography Open Database"}, "values": {"electron_mass_mₑ": 7.0, "electron_masses_by_direction_mₑ": {"at 10° from the normal to the ab plane": 3.9, "at 2° from [1−10]": 7.3, "at 11° from [110]": 28}, "electron_density_of_states_mass_mₑ": 7.1, "effective_density_of_conduction_states_at_300_K_per_cm3": 4.7e+20, "conduction_bottom_at": "zone-boundary point k = (0.5, 0, −0.5)", "distance_to_the_next_conduction_band_eV": 0.02, "hole_mass_mₑ": 17, "hole_masses_by_direction_mₑ": {"at 10° from a": 8.7, "at 19° from the normal to the ac plane": 18, "normal to the ab plane": "over 50"}, "hole_density_of_states_mass_mₑ": 11, "effective_density_of_valence_states_at_300_K_per_cm3": 9.5e+20, "valence_top_at": "zone-boundary point k = (0.5, 0, −0.5)", "distance_to_the_next_valence_band_eV": 0.0}, "ground_state": {"method": "r²SCAN+rVV10", "program": "dft", "energy_above_hull_meV_per_atom": 294, "magnetic_order": "none"}, "notes_on_the_results": {"notes": ["Holes, whose edge lies at the zone-boundary point k = (0.5, 0, −0.5): 8.69 mₑ at 10° from a, 18.0 at 19° from the normal to the ac plane and 170 normal to the ab plane, with a harmonic mean of 17.0. Their density-of-states mass, with all bands and valleys, is 11.3 mₑ. At the edge's own wavevector, the next band lies 0.11 eV lower. Among the states within 0.1 eV of the edge, that vertical distance falls to zero.", "The gap of these bands, 0.88 eV, is well under HSE06's with spin–orbit coupling, 1.49, so their edges may be other states than the real ones, or have other shapes.", "The remaining notes are on the crystal's structure and ground state.", "In our tests on crystals of molecules, so narrow a gap in r²SCAN+rVV10 was typically 25 to 40% narrower than HSE06's, which may itself be too narrow."], "on_the_method": {"known_error": "We have no test on crystals of molecules or on bands as narrow as its electrons' and holes', whose masses depend strongly on the functional, and whose real carriers often hop as small polarons."}}, "run_times": {"this_property": ["r²SCAN+rVV10 single point with band energies, 6 runs (72 atoms, 32 k-points): from 25 s (bands at 2 k-points) to 3.0 min (bands at 320 k-points) on 16 vCPUs (Intel Xeon), summing to 9.6 min.", "BoltzTraP2, band interpolation and Boltzmann transport (72 atoms, 4 bands, 452 irreducible k-points): 4 s on 4 vCPUs (AMD EPYC).", "Together these used 2.6 vCPU-hours."]}}